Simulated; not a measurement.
{"formula": "Ca5ScIn6", "space_group": "Immm", "property": "plasma frequency and Fermi velocity", "method": {"name": "r²SCAN", "program": "The DFT code and BoltzTraP2 26.3.1", "known_error": "In our tests on 28 metals, its plasma frequencies missed the measured ones by 13% in the median and were mostly too high, most of all in the magnets Fe and FeSn, at 1.7 and 2.6 times the measured."}, "notes": ["BoltzTraP2 interpolated the bands from 2044 irreducible k-points. The sums over the Fermi surface are at 300 K, without spin–orbit coupling. The plasma frequency is Drude's, unscreened. All electrons are taken to have one mean free path λ, which isn't calculated. Correlations that make electrons heavier are left out."], "values": {"plasma_frequency_eV": 4.11, "rms_fermi_velocity_1e5_m_per_s": 6.5, "resistivity_times_mean_free_path_1e-16_ohm_m2": 20.2, "lowest_plasma_frequency_eV": 3.94, "highest_plasma_frequency_eV": 4.37, "resistivity_times_mean_free_path_along_best_axis_1e-16_ohm_m2": 18.6, "resistivity_times_mean_free_path_along_worst_axis_1e-16_ohm_m2": 22.1}, "structure": {"cell": {"a": 5.406, "b": 7.445, "c": 16.191}, "sites": [["Ca", "2a", 0, 0, 0], ["Ca", "4i", 0, 0, 0.3208], ["Ca", "4j", 0.5, 0, 0.1621], ["Sc", "2d", 0.5, 0, 0.5], ["In", "4h", 0, 0.2217, 0.5], ["In", "8l", 0, 0.2699, 0.1584]], "relaxed_in": "r²SCAN", "starting_structure": "a calculated one from the Alexandria database"}, "ground_state": {"method": "r²SCAN", "program": "dft", "energy_above_hull_meV_per_atom": 22, "magnetic_order": "none"}, "notes_on_the_results": {"notes": ["The plasma frequency is 4.37 eV along c, 4.01 along a and 3.94 along b, with a root mean square of 4.11. On their own k-mesh, these sums have 0.42 states per eV and atom at the Fermi level.", "The resistivity times λ is 18.6 × 10⁻¹⁶ Ω m² along c, 20.2 along a and 22.1 along b, with a harmonic mean of 20.2."]}, "run_times": {"this_property": ["r²SCAN single point with band energies, 9 runs (12 atoms, 144 k-points): from 11 s (bands at 48 k-points) to 89 s (bands at 2,044 k-points) on 16 vCPUs (AMD EPYC), summing to 5.5 min.", "BoltzTraP2, band interpolation and Boltzmann transport, 5 runs (12 atoms, 7 bands): from 5 s (112 irreducible k-points) to 31 s (2,044 irreducible k-points) on 4 vCPUs (AMD EPYC), summing to 58 s.", "Together these used 92 vCPU-minutes."]}}